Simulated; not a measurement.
{"formula": "Cu7As", "space_group": "Pmmn", "property": "electric field gradients and quadrupole couplings", "method": {"name": "r²SCAN+rVV10", "program": "dft", "known_error": "In our tests on 74 crystals, 83 quadrupole couplings of various elements lay typically 10% from the measured ones, and within 25% four times in five, though small ones can be far off."}, "caution": "Some of these results are doubtful; see the notes after them.", "structure": {"origin_choice": 2, "cell": {"a": 2.558, "b": 3.587, "c": 21.802}, "sites": [["Cu", "2a", 0.25, 0.25, 0.0284], ["Cu", "2a", 0.25, 0.25, 0.1427], ["Cu", "2a", 0.25, 0.25, 0.2573], ["Cu", "2a", 0.25, 0.25, 0.3742], ["Cu", "2a", 0.25, 0.25, 0.6852], ["Cu", "2a", 0.25, 0.25, 0.7993], ["Cu", "2a", 0.25, 0.25, 0.9139], ["As", "2a", 0.25, 0.25, 0.567]], "relaxed_in": "r²SCAN+rVV10", "starting_structure": "a calculated one from the Open Quantum Materials Database"}, "values": {"sites": null}, "ground_state": {"method": "r²SCAN+rVV10", "program": "dft", "energy_above_hull_meV_per_atom": 40, "magnetic_order": "none"}, "notes_on_the_results": {"notes": ["The gradients are for atoms at rest. Vzz is the tensor's principal value of largest size, in 10²¹ V/m², and η its asymmetry. C_Q is the size of eQVzz/h, for ⁶³Cu, which has spin 3/2 and Q = −220 mb (Stone, IAEA, INDC(NDS)-0833, 2021). A site's number counts its element's sites in the structure's order. None is given as a value, since a gradient at Cu didn't settle.", "The gradient at Cu1 didn't settle, since its Vzz of about +0.12 changes by 0.15 on a coarser mesh of k-points.", "The gradient at Cu2 didn't settle, since its Vzz of about +0.24 changes by 0.18 on a coarser mesh of k-points.", "The gradient at Cu3 didn't settle, since its Vzz of about +0.43 changes by 0.17 on a coarser mesh of k-points.", "At Cu4, Vzz = +0.70 along b and η = 0.19, so ⁶³Cu has C_Q = 3.73 MHz and its NQR line at 1.87 MHz. A coarser mesh of k-points changes it by 13%.", "At Cu5, Vzz = −0.89 along b and η = 0.18, so ⁶³Cu has C_Q = 4.76 MHz and its NQR line at 2.39 MHz. A coarser mesh of k-points changes it by 12%.", "The gradient at Cu6 didn't settle, since its Vzz of about +0.24 changes by 0.10 on a coarser mesh of k-points.", "The gradient at Cu7 didn't settle, since its Vzz of about −0.06 changes by 0.14 on a coarser mesh of k-points.", "By Löwdin's projections, Cu4's d orbitals hold 9.73 electrons, and dxy + dx²−y² − (dxz + dyz)/2 − dz² is +0.03, with z along the axis of Vzz; Cu5's d orbitals hold 9.78 electrons, and dxy + dx²−y² − (dxz + dyz)/2 − dz² is −0.02, with z along the axis of Vzz. These counts move charge from anions to cations, so they compare only between sites with like neighbours, and to about 0.03 electron. A positive imbalance makes Vzz more positive, but uneven p orbitals, which aren't counted, often outweigh it.", "Vzz at other sites: As +8.84.", "At another element's site that isn't called unsure, a coarser mesh of k-points may change the gradient by up to a quarter, or by 0.04 × 10²¹ V/m² where it is small."]}, "run_times": {"this_property": ["r²SCAN+rVV10 single point with electric field gradients, 2 runs (16 atoms): 11 s (448 k-points) and 65 s (936 k-points) on 16 vCPUs.", "r²SCAN+rVV10 single point (16 atoms, 448 k-points): 41 s on 16 vCPUs (Intel Xeon).", "Together these used 31 vCPU-minutes."]}}